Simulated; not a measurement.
{"series": "Single impacts of C at 25 eV on a monolayer of MoS₂, along the normal", "what_changes": "the aim", "about": "These values are gathered from the members' own records, and the series may have further members that aren't given here. A pair of members is compared in the methods that have both. The methods disagree on it if two put it in opposite orders, each by more than any stated margin, and it's otherwise too close to tell if one is within that margin. Signs are counted likewise. A percentage is null where the mean size is within the margin. Agreement between methods doesn't show that they're right.", "quantities": [{"quantity": "the share of its energy that the projectile takes away, in %", "methods_and_checks": ["Each value is from one trajectory of a neutral atom into a slab at rest, by Born–Oppenheimer dynamics in VASP in the functional that is named. It hasn't been checked against measurements. The periodic cells are small, which can change what leaves and the damage. Such cells were tested against much larger ones with Ar, on a learned potential. Where either cell lost an atom off its top, both lost as many in about 70%. The counts of broken bonds differed by 28% of their mean. Bonds are judged by distance."], "members": [{"member": "a point 0.1 Å from the highest Mo atom", "note": "In r²SCAN: The C is reflected, and keeps 11.79 eV (47.2% of its energy). Nothing else leaves within 207 fs. No bond is left broken or new. Its own record lists a doubt.", "r²SCAN": 47.2}, {"member": "point 1 of an evenly scattered sequence", "note": "In r²SCAN: The C goes right through the slab, and keeps 21.32 eV (85.3% of its energy). Nothing else leaves within 115 fs. No bond is left broken or new. Its own record lists a doubt.", "r²SCAN": 85.3}]}, {"quantity": "the greatest kinetic energy of any of the slab's atoms, in eV", "methods_and_checks": ["Each value is from one trajectory of a neutral atom into a slab at rest, by Born–Oppenheimer dynamics in VASP in the functional that is named. It hasn't been checked against measurements."], "members": [{"member": "a point 0.1 Å from the highest Mo atom", "note": "Its own record lists a doubt.", "r²SCAN": 9.6}, {"member": "point 1 of an evenly scattered sequence", "note": "Its own record lists a doubt.", "r²SCAN": 0.94}]}, {"quantity": "the potential energy at the step with the greatest force on the projectile, in eV", "methods_and_checks": ["Single points in VASP on structures from one r²SCAN trajectory for each member, counted from the slab at rest and the projectile far away. All the methods share those structures, and what an impact leaves is partly chance, so their agreement doesn't make a jump between members a trend. No such energy has been checked against a measurement."], "members": [{"member": "a point 0.1 Å from the highest Mo atom", "note": "Its own record lists a doubt.", "r²SCAN": 21.09, "r²SCAN+rVV10": 21.0, "PBEsol": 19.88, "RPBE": 21.43}, {"member": "point 1 of an evenly scattered sequence", "note": "Its own record lists a doubt.", "r²SCAN": 1.86, "r²SCAN+rVV10": 1.73, "PBEsol": 0.64, "RPBE": 2.1}], "agreement": {"margin": 0.2, "all methods": {"on_each_member's_sign": {"agree": 2, "disagree": 0}, "on_each_pair's_order": {"agree": 1, "disagree": 0}}, "r²SCAN+rVV10 against r²SCAN": {"on_each_member's_sign": {"agree": 2, "disagree": 0}, "on_each_pair's_order": {"agree": 1, "disagree": 0}, "mean_difference": -0.11, "mean_absolute_difference_as_percent_of_the_mean_size": 1.0, "mean_absolute_difference_in_changes_between_members_as_percent_of_their_mean_size": 0.2}, "PBEsol against r²SCAN": {"on_each_member's_sign": {"agree": 2, "disagree": 0}, "on_each_pair's_order": {"agree": 1, "disagree": 0}, "mean_difference": -1.22, "mean_absolute_difference_as_percent_of_the_mean_size": 10.6, "mean_absolute_difference_in_changes_between_members_as_percent_of_their_mean_size": 0.1}, "RPBE against r²SCAN": {"on_each_member's_sign": {"agree": 2, "disagree": 0}, "on_each_pair's_order": {"agree": 1, "disagree": 0}, "mean_difference": 0.29, "mean_absolute_difference_as_percent_of_the_mean_size": 2.5, "mean_absolute_difference_in_changes_between_members_as_percent_of_their_mean_size": 0.5}}}]}